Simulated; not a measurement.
{"formula": "BaZnSn", "space_group": "P6_3/mmc", "property": "surface energy and work function", "of": {"face": "(0 0 0 1)", "termination": "half a plane of Ba, with ZnSn at 2.49 Å beneath it as cut"}, "method": {"name": "r²SCAN on a slab", "program": "dft", "known_error": "In our r²SCAN tests, work functions were 0.2 eV too low on average and up to 0.7 (37 faces of 16 crystals), and five elements' mean surface energies within 21% of measurement; compounds' are untested."}, "notes": ["The surface stress is rough: in our test on one face of a metal, it went from 0.8 to 1.9 N/m with the mesh and the thickness.", "The cut leaves half of one plane on each side, and a face that ends in a whole plane can have very different values.", "The cut breaks 15.7 Ba–Sn (3.68 Å) and 15.7 Ba–Zn (3.68 Å) bonds per nm², for the two new faces together.", "The slab is bare and stoichiometric. A learned potential (PET-OMat) chose its cut and starting positions, from which r²SCAN relaxed it. A reconstruction may have been missed, and no other thickness was tried.", "The values leave out spin–orbit coupling."], "caution": "Some of these results are doubtful; see the notes after them.", "structure": {"cell": {"a": 4.692, "c": 9.977}, "sites": [["Ba", "2a", 0, 0, 0], ["Zn", "2c", "1/3", "2/3", 0.25], ["Sn", "2d", "1/3", "2/3", 0.75]], "relaxed_in": "r²SCAN", "starting_structure": "a measured one from the Crystallography Open Database", "slab": {"atoms": 24, "thickness_A": 20.0, "surface_cell": {"a": 4.69, "b": 8.13, "gamma": 90.0}}}, "values": {"surface_energy_J_per_m2": 0.75, "work_function_eV": 1.21, "tensile_surface_stress_averaged_over_directions_N_per_m": -0.1, "outer_atoms_move_out_from_slab_middle_A": {"Ba": -0.45}}, "ground_state": {"method": "r²SCAN", "program": "dft", "energy_above_hull_meV_per_atom": 0, "magnetic_order": "none"}, "notes_on_the_results": {"notes": ["A work function as low as this is doubtful, and the real one is probably higher."]}, "run_times": {"this_property": ["The learned potential PET-OMat, first guess at the structure, which DFT may not use (6 atoms): 10 s on 4 vCPUs (AMD EPYC).", "The learned potential PET-OMat, screening and relaxations of candidate slabs, 3 runs (at most 112 atoms): from 26 s (1 face) to 4.2 min (13 faces) on 16 vCPUs (AMD EPYC), summing to 5.3 min.", "r²SCAN relaxation in a fixed cell, 4 runs (cell with vacuum): from 38 s (24 atoms, 40 k-points, 5 steps) to 67 s (24 atoms, 32 k-points, 6 steps) on 16 vCPUs (AMD EPYC), summing to 3.3 min.", "r²SCAN single point, 5 runs: from 22 s (12 atoms, 588 k-points) to 81 s (24 atoms, 72 k-points, cell with vacuum) on 16 vCPUs (AMD EPYC), summing to 4.2 min.", "r²SCAN single point, 2 runs (6 atoms): 64 s (1,152 k-points) and 95 s (1,260 k-points) on 4 vCPUs (AMD EPYC).", "Together these used 3.6 vCPU-hours.", "These runs were for 4 cuts of its faces together."]}}